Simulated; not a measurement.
{"formula": "MgInAl2", "space_group": "P4mm", "property": "relaxed structure and formation energy", "method": {"name": "r²SCAN", "program": "dft", "known_error": "On alloys and other crystals with few anions or none in our tests, it missed measured formation enthalpies by 0.05 eV per atom and volumes by 1.5% on average. Its competing phases and elements may have used any of our builds. Put on one zero, their energies agreed within 0.13 meV per atom in nine of ten, but about one magnetic run in fifty ended in another state."}, "notes": ["The hull is built from a list of measured and predicted phases of these elements, in the same method. Most of those were relaxed by a learned potential and then loosely by DFT, which in a few left the potential's cell as it was.", "The states at the Fermi level are averaged over about 0.1 eV.", "A label such as Al1 counts that element's sites, in the structure's order.", "The formation energy is relative to hcp Mg, tetragonal In and fcc Al.", "Our list of phases has no other structure of this formula, so none was compared."], "values": {"formation_energy_eV_per_atom": 0.051, "energy_above_hull_meV_per_atom": 119, "cohesive_energy_eV_per_atom": 2.77, "band_gap_eV": 0.0, "states_at_fermi_level_per_eV_per_atom": 0.39, "unenhanced_sommerfeld_coefficient_mJ_per_K2_per_mol_of_atoms": 0.91, "density_g_per_cm3": 4.09, "volume_Å3_per_atom": 19.59, "magnetic_order": "none", "dimensions_of_bonding": 3, "is_polar": true, "nearest_neighbours_Å": {"Al–Al": 2.83, "Mg–Al": 2.98, "In–In": 3.04}, "neighbours": {"Mg": "4 Al at 2.98 Å, 4 Mg at 3.04 Å and 4 In at 3.18 Å [cuboctahedron]", "In": "4 In at 3.04 Å, 4 Al at 3.11 Å and 4 Mg at 3.18 Å [cuboctahedron]", "Al1": "8 Al (4 at 2.83 and 4 at 3.04 Å) and 4 In at 3.11 Å [cuboctahedron]", "Al2": "8 Al (4 at 2.83 and 4 at 3.04 Å) and 4 Mg at 2.98 Å [cuboctahedron]"}, "lowest_mixture_of_other_formulas": [{"formula": "MgIn", "space_group": "P4/mmm", "share_of_atoms": 0.5, "formation_energy_eV_per_atom": -0.136, "structure_is_from": "the Materials Project"}, {"formula": "Al", "share_of_atoms": 0.5}], "energy_above_that_mixture_meV_per_atom": 119}, "structure": {"cell": {"a": 3.039, "c": 8.486}, "sites": [["Mg", "1a", 0, 0, 0], ["In", "1b", 0.5, 0.5, 0.2762], ["Al", "1a", 0, 0, 0.5405], ["Al", "1b", 0.5, 0.5, 0.7567]], "relaxed_in": "r²SCAN", "before_relaxation": {"source": "a calculated one from the Alexandria database", "space_group": "P4mm", "cell": {"a": 3.182, "c": 8.057}, "sites": [["Mg", "1a", 0, 0, 0], ["In", "1b", 0.5, 0.5, 0.286], ["Al", "1a", 0, 0, 0.5493], ["Al", "1b", 0.5, 0.5, 0.7555]]}}, "notes_on_the_results": {"notes": ["DFT reaches this structure both by itself and after a learned potential has taken the relaxation's first steps. No distortion of lower symmetry was looked for, except any that an order of spins or orbitals brings, so the crystal may be unstable against one.", "No moments survive from a start with parallel spins."]}, "run_times": {"relaxation_and_ground_state": ["The learned potential PET-MAD, first guess at the structure, which DFT may not use (4 atoms): 10 s on 4 vCPUs (Intel Xeon).", "r²SCAN single point, 4 runs (4 atoms): from 6 s (384 k-points, light settings) to 9 s (384 k-points, spin-polarised, light settings) on 4 vCPUs (AMD EPYC), summing to 32 s.", "r²SCAN relaxation, 2 runs (4 atoms): 9 s (432 k-points, 7 steps) and 9 s (196 k-points, 8 steps) on 4 vCPUs (AMD EPYC).", "r²SCAN relaxation (4 atoms, 2,700 k-points, 9 steps): 17 s on 16 vCPUs (AMD EPYC).", "r²SCAN single point with band energies (4 atoms, 588 k-points, bands at 256 k-points): 13 s on 4 vCPUs (AMD EPYC).", "Together these used 9.4 vCPU-minutes."]}}